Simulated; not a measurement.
{"formula": "BeS", "space_group": "P6_3mc", "property": "Seebeck coefficient against doping and temperature", "of": {"carriers": "electrons"}, "method": {"name": "Boltzmann equation at a constant relaxation time, on HSE06's bands with spin–orbit coupling, as our own script fitted them to its levels and r²SCAN's", "program": "The DFT code and BoltzTraP2 26.3.1", "known_error": "In our only tests with gaps over 1 eV in r²SCAN, on three oxides and TiCoSb, whose gaps reach 2.2 eV, it fell short of all 14 measured coefficients, typically by a third. Our checks add no k-points between the lines that a note describes, so a value can occasionally be off by several times what they show, above all where many bands cross near an edge, as in a supercell."}, "notes": ["Each mass is that of one parabolic band with as many electrons and the same conductivity or Seebeck coefficient.", "The values without an axis are for grains of all orientations side by side.", "While one sign of carrier conducts, the coefficient depends on how the relaxation time changes with energy, and not on its length. The second set of values has scattering in proportion to the density of states, which in doped crystals missed measurements by more, nearly always falling short, and sometimes had the wrong sign.", "The highest power factor is sought among the dopings of 10¹⁷ to 10²¹ per cm³ that give the coefficient the carriers' own sign, and leave the Fermi level within 0.5 eV of the gap.", "Doping only moves the Fermi level in the static crystal's bands, which is crude at 10²¹ per cm³. Phonon drag and polarons are left out, and whether the crystal can be so doped or so heated isn't calculated.", "The remaining notes are on the crystal's structure and ground state.", "The gap in r²SCAN is typically 20 to 30% too narrow, by our tests."], "structure": {"cell": {"a": 3.442, "c": 56.259}, "sites": [["Be", "2a", 0, 0, 0], ["Be", "2a", 0, 0, 0.1499], ["Be", "2a", 0, 0, 0.2999], ["Be", "2b", "1/3", "2/3", 0.05], ["Be", "2b", "1/3", "2/3", 0.1999], ["Be", "2b", "1/3", "2/3", 0.3498], ["Be", "2b", "1/3", "2/3", 0.45], ["Be", "2b", "1/3", "2/3", 0.6], ["Be", "2b", "1/3", "2/3", 0.7499], ["Be", "2b", "1/3", "2/3", 0.8999], ["S", "2a", 0, 0, 0.0375], ["S", "2a", 0, 0, 0.1874], ["S", "2a", 0, 0, 0.3373], ["S", "2b", "1/3", "2/3", 0.0875], ["S", "2b", "1/3", "2/3", 0.2374], ["S", "2b", "1/3", "2/3", 0.3873], ["S", "2b", "1/3", "2/3", 0.4875], ["S", "2b", "1/3", "2/3", 0.6374], ["S", "2b", "1/3", "2/3", 0.7874], ["S", "2b", "1/3", "2/3", 0.9375]], "relaxed_in": "r²SCAN", "starting_structure": "a guess, made by putting other elements into another crystal's structure, and relaxing or resizing it with learned potentials"}, "values": {"net_doping_per_cm3": [1e+18, 1e+19, 1e+20, 1e+21], "seebeck_coefficient_microvolt_per_K": {"300 K": [-491, -295, -111, -26], "600 K": [-564, -367, -174, -51], "900 K": [-612, -414, -220, -76]}, "seebeck_coefficient_with_scattering_by_density_of_states_microvolt_per_K": {"300 K": [-463, -270, -104, -20], "600 K": [-543, -346, -154, -30], "900 K": [-580, -382, -186, -40]}, "seebeck_coefficient_by_axis_microvolt_per_K": {"a": {"300 K": [-496, -299, -113, -27], "600 K": [-567, -369, -175, -52], "900 K": [-613, -415, -221, -76]}, "c": {"300 K": [null, null, null, null], "600 K": [null, null, null, null], "900 K": [null, null, null, null]}}, "conductivity_over_relaxation_time_1e18_per_ohm_m_s": {"300 K": [0.052, 0.51, 4.9, 43], "600 K": [0.049, 0.48, 4.7, 42], "900 K": [0.047, 0.47, 4.6, 41]}, "conductivity_over_relaxation_time_by_axis_1e18_per_ohm_m_s": {"a": {"300 K": [0.072, 0.72, 7.0, 62], "600 K": [0.07, 0.7, 6.9, 61], "900 K": [0.068, 0.68, 6.7, 60]}, "c": {"300 K": [null, null, null, null], "600 K": [null, null, null, null], "900 K": [null, null, null, null]}}, "fermi_level_above_the_conduction_band_bottom_eV": {"300 K": [-0.09, -0.02, 0.07, 0.39], "600 K": [-0.22, -0.1, 0.04, 0.39], "900 K": [-0.38, -0.19, 0.01, 0.38]}, "conductivity_mass_in_electron_masses": {"300 K": [0.55, 0.55, 0.58, 0.66], "600 K": [0.58, 0.58, 0.6, 0.67], "900 K": [0.6, 0.6, 0.61, 0.68]}, "seebeck_mass_in_electron_masses": {"300 K": [0.98, 0.98, 0.88, 0.88], "600 K": [0.87, 0.86, 0.82, 0.87], "900 K": [0.83, 0.83, 0.82, 0.87]}, "highest_power_factor_over_relaxation_time_1e10_W_per_m_K2_s": {"300 K": 6.6, "600 K": 14, "900 K": null}, "doping_at_that_power_factor_per_cm3": {"300 K": 5e+19, "600 K": 1e+20, "900 K": null}, "seebeck_coefficient_at_that_power_factor_microvolt_per_K": {"300 K": -163, "600 K": -159, "900 K": null}, "gap_of_these_bands_eV": 4.12}, "ground_state": {"method": "r²SCAN", "program": "dft", "energy_above_hull_meV_per_atom": 0, "magnetic_order": "none"}, "notes_on_the_results": {"notes": ["The bands are r²SCAN's, corrected by a fit to HSE06's own levels at 28 k-points. Near the edges the fit misses a point that is left out of it by about 1 meV, on average.", "The bands have a gap of 4.12 eV, against a gap of 3.62 eV in r²SCAN with spin–orbit coupling.", "The sums count the calculated bands' states within 1.2 eV of the band edges, with BoltzTraP2's limit on the Fermi function's argument (fd._FD_XMAX) set to 60. For the second set, our script finds the mean squared velocity at each energy in bins of 0.005 meV, on up to eight randomly shifted k-meshes.", "BoltzTraP2 interpolated the bands from 157 k-points that symmetry leaves distinct, and misses further points near the edges by about 6 meV. The crystal's lattice planes lie up to 56.3 Å apart, so each k-point near a band edge was put on a line of 16 across the zone, at right angles to those planes. As a check, the sums were repeated with lines of half as many, and with a Fourier series that is smoother from one line to the next, each time with other random shifts. That changes the given tables of Seebeck coefficients and conductivities by 5% or less, with a coefficient's size taken as at least 86 μV/K and at most 500. Any that it changes by over 5%, or doesn't give, is null, as is an axis's coefficient wherever its conductivity is. So is any mass or power factor that rests on one, or itself changes by over 10%, or whose best doping isn't settled."]}, "run_times": {"this_property": ["r²SCAN+SOC single point with band energies, 3 runs (40 atoms, 49 k-points): from 40 s (bands at 5 k-points) to 1.7 min (bands at 52 k-points) on 16 vCPUs (AMD EPYC), summing to 3.2 min.", "Gaussian-process model of a hybrid's correction to the bands, 3 runs: 1 s each on 4 vCPUs (AMD EPYC), summing to 3 s.", "HSE06+SOC single point with band energies, 4 runs (40 atoms, 25 k-points, light settings): from 6.1 min to 7.5 min (both of those: bands at 6 k-points) on 16 vCPUs (AMD EPYC), summing to 27 min.", "r²SCAN+SOC single point with band energies, 2 runs (40 atoms, 49 k-points): 4.7 min (bands at 67 k-points) and 14 min (bands at 68 k-points) on 16 vCPUs (Intel Xeon).", "BoltzTraP2, band interpolation and Boltzmann transport, 3 runs (40 atoms, 106 bands): from 5.3 min (89 irreducible k-points) to 23 min (157 irreducible k-points) on 4 vCPUs (AMD EPYC), summing to 39 min.", "Together these used 16 vCPU-hours."]}}